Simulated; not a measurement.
{"formula": "LiH2SeI", "space_group": "Pmma", "property": "refractive index and optical absorption", "method": {"name": "r²SCAN+rVV10 by independent particles, moved to HSE06's gap, without excitons, local fields, phonons or spin–orbit coupling", "program": "dft", "known_error": "In our tests on 54 crystals with direct gaps over 1.2 eV, it missed the refractive index measured below the gap by 3% on average, while Abbe numbers were about a quarter too high, and absorption near the edge was often only half the measured."}, "notes": ["Local fields would lower the index and the absorption most for light polarised perpendicular to its layers. In our tests on four layered semiconductors, that index less the one within the layers was 0.2 to 0.6 too high, so a large birefringence may be half the real one, and a small one many times too small or of the wrong sign. If p, d or f levels of I form a band edge, spin–orbit coupling mixes them, which can brighten a weak or forbidden transition, though not one that parity forbids, and can shrink the spread between polarisations.", "Coordinates of k are in the reciprocal axes of the conventional cell.", "The remaining notes are on the crystal's structure and ground state.", "The gap in r²SCAN+rVV10 is typically 20 to 30% too narrow, by our tests.", "With spin–orbit coupling a gap in r²SCAN+rVV10 is usually too narrow, so it needn't be nearer the real one than the gap without."], "caution": "Some of these results are doubtful; see the notes after them.", "structure": {"cell": {"a": 7.297, "b": 4.261, "c": 6.673}, "sites": [["Li", "2a", 0, 0, 0], ["H", "4k", 0.25, 0.2453, 0.4625], ["Se", "2e", 0.25, 0, 0.3063], ["I", "2f", 0.25, 0.5, 0.8438]], "relaxed_in": "r²SCAN+rVV10", "starting_structure": "a calculated one, made by putting other elements into a structure from the Materials Project or the Crystallography Open Database and relaxing it with the learned potential PET-OMat"}, "values": {"refractive_index_at_long_wavelengths": 1.95, "electronic_permittivity": 3.8, "refractive_index_at_589_nm": 2.01, "refractive_index_at_589_nm_by_polarisation": {"along a": 1.87, "along b": 2.01, "along c": 2.14}, "birefringence_at_long_wavelengths": 0.236, "birefringence_at_589_nm": 0.275, "abbe_number": 22, "onset_of_direct_absorption_at_1_per_μm_eV": 4.61, "onset_above_band_gap_eV": 0.35, "onset_of_direct_absorption_at_10_per_μm_eV": 4.79, "direct_absorption_at_589_nm_per_μm": 0, "efficiency_of_an_ideal_solar_cell_0.5_μm_thick_by_direct_absorption_percent": 0.0}, "ground_state": {"method": "r²SCAN+rVV10", "program": "dft", "energy_above_hull_meV_per_atom": 22, "magnetic_order": "none"}, "notes_on_the_results": {"notes": ["Every transition is moved up by 0.63 eV, which makes the least direct gap 4.54 eV, as in HSE06. The band gap in HSE06 is 4.26 eV, and without phonons nothing is absorbed between the two.", "The transition across r²SCAN+rVV10's least direct gap, at the zone-boundary point k = (0, 0.5, 0.5), is forbidden or nearly so: its Kane energy 2|p|²/m is under 0.01 eV. The first transition at that point whose mean Kane energy is 1 eV or more lies 0.19 eV higher.", "Some polarisation reaches 1 per μm at 4.56 eV, and at 4.99 eV all of them do, a spread of 0.43 eV. By axis, it is first reached at 4.71 eV along a, 4.99 eV along b and 4.56 eV along c.", "Up to 12 eV, the mean ε₂, smoothed by 0.1 eV, has peaks of 4.7 at 5.7 eV, 6.6 at 7.5 eV and 4.2 at 10.5 eV.", "Spin–orbit coupling, which is left out, narrows the least direct gap by 0.31 eV, and may move the onsets by as much.", "The onsets share the error of HSE06's gap. In our tests on crystals other than halides to which it gave 4 to 6 eV, HSE06 missed 14 measured band gaps by 0.4 eV on average, nearly always too narrow, and 28 edges of absorption by as much, either way."]}, "run_times": {"this_property": ["HSE06 single point with band energies (10 atoms, 45 k-points, bands at 8 k-points): 14 s on 16 vCPUs (AMD EPYC).", "r²SCAN+rVV10 single point with independent-particle optics (10 atoms, 90 k-points, 45-point k-mesh for the optics, 78 bands, k·p interpolation between the k-points): 53 s on 4 vCPUs (Intel Xeon).", "r²SCAN+rVV10 single point with independent-particle optics (10 atoms, 90 k-points, 1 k-point for the optics, 22 empty bands): 24 s on 4 vCPUs (Intel Xeon).", "Together these used 8.9 vCPU-minutes."]}}